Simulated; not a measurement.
{"formula": "Tl3AsS3", "space_group": "R3m", "property": "relaxed structure and formation energy", "method": {"name": "r²SCAN+rVV10", "program": "our DFT code", "known_error": "On compounds with a large volume per atom in our tests, it missed measured formation enthalpies by 0.06 eV per atom and volumes by 1.7% on average. Its competing phases and elements may have used any of our builds. Put on one zero, their energies agreed within 0.13 meV per atom in nine of ten, but about one magnetic run in fifty ended in another state."}, "notes": ["A learned potential took the relaxation's first steps, and DFT finished it. No distortion of lower symmetry was looked for, except any that an order of spins or orbitals brings, so the crystal may be unstable against one.", "The values with spin–orbit coupling rest on a further run, with no atom moved. All the others leave it out. In our tests on six compounds, our DFT code and VASP differed by 0.01 eV per atom on average in the coupling's effect on the formation energy.", "The hull is built from a list of measured and predicted phases of these elements, in the same method. Most of those were relaxed by a learned potential and then loosely by DFT, which in a few left the potential's cell as it was.", "Without spin–orbit coupling, which lowers free atoms of Tl, Pb, Bi and Po, the cohesive energy is too high.", "The formation energy is relative to hcp Tl, grey As and orthorhombic S₈.", "Without spin–orbit coupling, a narrow gap in r²SCAN+rVV10 of a compound of Sb, Te, Hg or Tl can be too wide as well as too narrow."], "values": {"formation_energy_eV_per_atom": -0.392, "energy_above_hull_meV_per_atom": 0, "cohesive_energy_eV_per_atom": 3.16, "band_gap_eV": 1.15, "gap_is_direct": true, "least_direct_gap_eV": 1.15, "density_g_per_cm3": 7.04, "volume_Å3_per_atom": 26.41, "magnetic_order": "none", "formation_energy_with_spin_orbit_eV_per_atom": -0.335, "band_gap_with_spin_orbit_eV": 1.09, "least_direct_gap_with_spin_orbit_eV": 1.09, "dimensions_of_bonding": 3, "is_polar": true, "nearest_neighbours_Å": {"As–S": 2.26, "Tl–S": 3.04}, "neighbours": {"Tl": "5 S (2 at 3.04, 1 at 3.05 and 2 at 3.45 Å) and 6 Tl (2 at 3.70 and 4 at 3.77 Å) [1 more S at 3.96 Å]", "As": "3 S at 2.26 Å [AsS₃ trigonal pyramid]", "S": "1 As at 2.26 Å and 5 Tl (2 at 3.04, 1 at 3.05 and 2 at 3.45 Å)"}, "shortest_distances_of_other_pairs_Å": {"Tl–As": 3.66}, "lowest_mixture_of_other_formulas": [{"formula": "TlAsS2", "space_group": "P2_1/c", "share_of_atoms": 0.571, "formation_energy_eV_per_atom": -0.327, "structure_is_from": "the Materials Project"}, {"formula": "Tl2S", "space_group": "P3", "share_of_atoms": 0.429, "formation_energy_eV_per_atom": -0.418, "structure_is_from": "the Materials Project"}], "energy_above_that_mixture_meV_per_atom": -26}, "measured": ["Measured at an unlisted temperature: a = 9.570 Å and c = 6.991 Å (Zeitschrift für Kristallographie 151, 249, 1980; COD 9011432). The relaxed volume is the same. In the measured cell, the relaxed fractional coordinates put every atom within 0.04 Å of its measured place.", "The measured hardness is 0.385 GPa, a Vickers hardness, under 0.49 N, by microindentation, on natural grains (Dickson et al., American Mineralogist, 1979).", "The measured melting point is 598 K, by differential thermal analysis (quoted by Dickson et al., American Mineralogist, 1979).", "Measured: density 7.1 g/cm³ (ellisite, synthetic).", "Measured: volume 26.41 Å³/atom (diffraction)."], "structure": {"cell": {"a": 9.561, "c": 7.005}, "sites": [["Tl", "9b", 0.1289, 0.8711, 0], ["As", "3a", 0, 0, 0.575], ["S", "9b", 0.1227, 0.8773, 0.4344]], "relaxed_in": "r²SCAN+rVV10", "before_relaxation": {"source": "a measured one from the Crystallography Open Database", "space_group": "R3m", "cell": {"a": 9.57, "c": 6.991}, "sites": [["Tl", "9b", 0.129, 0.871, 0], ["As", "3a", 0, 0, 0.5791], ["S", "9b", 0.1213, 0.8787, 0.4429]]}}, "notes_on_the_results": {"notes": ["Through its 5 S, Tl shares edges with 4 Tl and 1 As, and corners with 12 Tl (Tl–S–Tl 65 to 150°) and 3 As. Through its 3 S, As shares edges with 3 Tl, and corners with 9 Tl.", "Another structure of this formula, one from the Materials Project in space group Pbca, lies 2 meV per atom below the crystal, which counts as a tie, and its volume is about 2% larger.", "The relaxed crystal is itself among the listed phases, one from the Materials Project, and the Materials Project or the COD lists a sample in its space group.", "No moments survive from a start with parallel spins.", "The band gap is direct, at the zone-boundary point k = (0, 1, 0.5). Here k is in the reciprocal axes of the conventional cell."]}, "run_times": {"relaxation_and_ground_state": ["Our DFT code, r²SCAN+rVV10 single point, 2 runs (7 atoms): 8 s (28 k-points) and 13 s (54 k-points, spin-polarised) on 4 vCPUs (AMD EPYC).", "Our DFT code, r²SCAN+rVV10 relaxation (7 atoms, 54 k-points, 8 steps): 18 s on 4 vCPUs (AMD EPYC).", "Our DFT code, r²SCAN+rVV10 relaxation (7 atoms, 208 k-points, 5 steps): 12 s on 16 vCPUs (AMD EPYC).", "Our DFT code, r²SCAN+rVV10 single point with band energies, 2 runs (7 atoms, 4×4×4 k-mesh): 8 s (bands at 17 k-points) and 9 s (bands at 63 k-points) on 4 vCPUs (AMD EPYC).", "Our DFT code, r²SCAN+rVV10+SOC single point with band energies (7 atoms, 28 k-points, bands at 9 k-points): 16 s on 4 vCPUs (AMD EPYC).", "Together these used 8.0 vCPU-minutes."]}}